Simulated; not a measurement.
{"formula": "LiCrMo2O8", "space_group": "P-1", "property": "band gap", "method": {"name": "HSE06, without phonons or spin–orbit coupling", "program": "dft", "known_error": "In our tests on 44 magnetic insulators of 3d metals, HSE06 missed the measured gap, mostly an edge of absorption, by 0.7 eV on average, and was usually too wide."}, "notes": ["Whether the gap is direct is judged in the zone of the magnetic cell, which is twice as large as the crystal's primitive cell and folds its bands.", "Excitations within a partly filled d shell can absorb light far below this gap.", "The remaining notes are on the crystal's structure and ground state.", "r²SCAN+U can choose the wrong magnetic order, or give one to a crystal that really has none."], "structure": {"cell": {"a": 6.704, "b": 7.147, "c": 7.251, "alpha": 91.08, "beta": 110.11, "gamma": 105.51}, "sites": [["Li", "2i", 0.2268, 0.0495, 0.2443], ["Cr", "2i", 0.4088, 0.6006, 0.8231], ["Mo", "2i", 0.176, 0.5313, 0.2815], ["Mo", "2i", 0.3315, 0.0747, 0.7834], ["O", "2i", 0.0936, 0.9821, 0.8327], ["O", "2i", 0.1167, 0.5529, 0.8502], ["O", "2i", 0.2402, 0.5346, 0.5389], ["O", "2i", 0.2493, 0.0755, 0.5329], ["O", "2i", 0.282, 0.7714, 0.2427], ["O", "2i", 0.3087, 0.3657, 0.2194], ["O", "2i", 0.4234, 0.3393, 0.8887], ["O", "2i", 0.4802, 0.8863, 0.8405]], "relaxed_in": "r²SCAN+U (U = 1 eV on Cr and 2.7 eV on Mo)", "starting_structure": "a calculated one from the Materials Project"}, "values": {"band_gap_eV": 3.97, "gap_type": "direct", "least_direct_gap_eV": 3.97, "sizes_of_the_largest_moments_within_atomic_spheres_μB": {"Cr": 2.41}}, "measured": ["Measured: ordered moment 2.3 μB (for Cr, low-temperature neutron diffraction)."], "ground_state": {"method": "r²SCAN+U", "program": "dft", "energy_above_hull_meV_per_atom": 0, "band_gap_eV": 2.73, "magnetic_order": "antiferromagnetic"}, "run_times": {"this_property": ["HSE06 single point with band energies (48 atoms, 12 k-points, bands at 7 k-points, spin-polarised): 2.8 min on 32 vCPUs (AMD EPYC)."]}}